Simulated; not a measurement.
{"material": "amorphous Al₀.₉Y₀.₁O₁.₅ on SiGe", "family": "amorphous insulators on silicon, germanium and other cubic channels", "design": {"channel": "SiGe", "host": "Al", "guest": "Y", "share": 0.1, "nitrogen": 0}, "what": "one cell of amorphous Al₀.₉Y₀.₁O₁.₅", "formula": "Al43Y5O72", "method": "Quenched from the melt with the learned potential PET-MAD, which also gave the vibrations, and relaxed with its cell in r²SCAN (our DFT code). The gap with vibrations is from one snapshot, so its difference from the gap at rest is noisy. A gap is at Γ. It passes over one filled level for every 20 anions, and up to as many empty ones that are spread over fewer than ten atoms. Our DFT code is version 0.2.0, and VASP is version 6.6.1, in our patched build r10. PET-MAD gives forces in two ways, as the gradient of its energy and by a quicker direct prediction, which needn't agree with it. This cell was quenched with the gradient, and the glasses in the method's own check against measurements with the direct forces. The optical permittivity is from r²SCAN in VASP.", "check_against_measurements": {"summary": "This method failed its check, against internal photoemission from one group on 12 channels and photoemission from seven groups on silicon. Between channels, a change in the insulator's conduction edge over the channel's valence edge was 0.68 eV off (root mean square), where 0.5 was allowed and predicting no change gives 0.70. A change of insulator was 0.69 eV off for electrons, against 0.64, and 0.87 for holes, against 0.92. Without silica, both were about twice as far off as predicting no change. Against internal photoemission, the conduction edges of insulators other than silica lay 0.5 eV too low on silicon, on average, and 0.5 eV too high on germanium. Barriers for holes were 0.7 eV too high on average, and Al₂O₃'s and HfO₂'s on silicon 0.9 to 2.3 eV too high. Nine of the alloy channels weren't compared, SiGe among them. The channel's gap, which the barrier for electrons subtracts, is unchecked, as are the density, the permittivity and the bonds.", "properties": {}}, "caveats": ["By our own rule, a cell is partly crystallised if its cations' strongest Bragg peak is over half a perfect crystal's. Glassy ones have 0.15 to 0.4 of it, and some lie between.", "The hybrid's gaps of these glasses can miss those of real films by about 2 eV either way. Silica's is 9.9 eV against a measured 8.9 (Afanas'ev and Stesmans, 2000)."], "quench_ps": 13.8, "partly_crystallised": false, "density_g_cm3": 3.144, "optical_permittivity_zz": 2.75, "gap_ev": {"r2scan": 4.486, "hse06": 5.551, "dielectric_dependent_pbe0": 7.422, "dielectric_dependent_pbe0_with_vibrations": 7.051}, "cations": {"Al": {"anions_around": 4.279, "median_bond_angstrom": 1.786}, "Y": {"anions_around": 6.6, "median_bond_angstrom": 2.327}}, "largest_force_left_ev_angstrom": 0.022, "structure_from_learned_potential": {"lattice_angstrom": [[11.332, 0.0, 0.0], [0.0, 11.332, 0.0], [0.0, 0.0, 11.332]], "sites_fractional": [["Al", 0.8017, 0.6657, 0.5183], ["O", 0.4542, 0.2145, 0.0644], ["Al", 0.8687, 0.8549, 0.3435], ["O", 0.6306, 0.029, 0.1156], ["O", 0.6087, 0.6205, 0.2996], ["O", 0.2879, 0.8409, 0.6115], ["O", 0.8087, 0.4182, 0.3855], ["Al", 0.0185, 0.2792, 0.0758], ["O", 0.2427, 0.4035, 0.6403], ["Al", 0.6125, 0.7621, 0.2384], ["O", 0.1472, 0.7964, 0.8357], ["Y", 0.0652, 0.5088, 0.6398], ["O", 0.0995, 0.1895, 0.7777], ["O", 0.6934, 0.5039, 0.9751], ["Al", 0.9757, 0.2128, 0.6971], ["O", 0.9083, 0.8948, 0.7767], ["O", 0.8319, 0.6942, 0.3676], ["O", 0.7283, 0.8724, 0.2534], ["O", 0.7097, 0.0265, 0.6925], ["O", 0.6533, 0.6438, 0.5426], ["O", 0.0303, 0.1199, 0.3958], ["O", 0.2119, 0.4999, 0.1565], ["O", 0.5128, 0.0675, 0.8641], ["O", 0.696, 0.9349, 0.9182], ["O", 0.1697, 0.3559, 0.4026], ["Al", 0.5659, 0.1209, 0.0081], ["Al", 0.7288, 0.2994, 0.3186], ["O", 0.5851, 0.2393, 0.6977], ["Al", 0.3212, 0.4743, 0.763], ["Al", 0.5427, 0.579, 0.4445], ["Al", 0.8987, 0.9384, 0.6122], ["Y", 0.5221, 0.3823, 0.9574], ["Al", 0.8142, 0.2209, 0.9282], ["O", 0.1581, 0.5154, 0.8206], ["O", 0.433, 0.6667, 0.5045], ["O", 0.3368, 0.4862, 0.9337], ["Al", 0.4562, 0.1698, 0.756], ["Al", 0.1268, 0.0189, 0.4734], ["O", 0.8991, 0.5483, 0.5416], ["O", 0.3503, 0.2643, 0.8189], ["O", 0.7422, 0.4224, 0.6688], ["Al", 0.7865, 0.4445, 0.0834], ["Al", 0.3039, 0.6872, 0.5784], ["O", 0.1003, 0.6136, 0.0106], ["Al", 0.1664, 0.8868, 0.7114], ["O", 0.0373, 0.336, 0.2186], ["O", 0.9236, 0.0966, 0.6064], ["O", 0.5147, 0.6649, 0.9024], ["Al", 0.2084, 0.2151, 0.8779], ["O", 0.9716, 0.6406, 0.7721], ["Al", 0.3863, 0.9297, 0.6926], ["O", 0.1726, 0.7319, 0.26], ["O", 0.4923, 0.8462, 0.2793], ["O", 0.431, 0.0679, 0.6372], ["Al", 0.3678, 0.9395, 0.289], ["Al", 0.3755, 0.1139, 0.4998], ["Al", 0.5962, 0.3924, 0.6649], ["Al", 0.0996, 0.8774, 0.26], ["Al", 0.8598, 0.7426, 0.7549], ["Al", 0.1934, 0.6545, 0.1305], ["O", 0.653, 0.7509, 0.0822], ["O", 0.6631, 0.2325, 0.9574], ["Al", 0.6131, 0.9634, 0.7926], ["Al", 0.5618, 0.4935, 0.2197], ["Al", 0.2362, 0.2996, 0.526], ["O", 0.213, 0.9496, 0.3508], ["O", 0.4888, 0.5238, 0.092], ["O", 0.8326, 0.9644, 0.4575], ["O", 0.847, 0.784, 0.6052], ["O", 0.3881, 0.2664, 0.4987], ["O", 0.9537, 0.9425, 0.2445], ["O", 0.0702, 0.9322, 0.5972], ["O", 0.3573, 0.9904, 0.1427], ["O", 0.0317, 0.1382, 0.1388], ["O", 0.3417, 0.6235, 0.7141], ["O", 0.2419, 0.1112, 0.9857], ["O", 0.1114, 0.9078, 0.1003], ["O", 0.0211, 0.8157, 0.395], ["Y", 0.628, 0.0439, 0.3099], ["Al", 0.9751, 0.9976, 0.1002], ["O", 0.7767, 0.235, 0.524], ["Al", 0.7177, 0.8972, 0.0807], ["Al", 0.8363, 0.3961, 0.5488], ["Al", 0.1836, 0.4739, 0.9844], ["O", 0.4632, 0.4617, 0.3314], ["O", 0.8793, 0.3287, 0.0219], ["Y", 0.5413, 0.6643, 0.706], ["Al", 0.8752, 0.1219, 0.4469], ["O", 0.3109, 0.7205, 0.0519], ["O", 0.2745, 0.9729, 0.7897], ["O", 0.6767, 0.3862, 0.1881], ["O", 0.8376, 0.224, 0.7766], ["O", 0.1363, 0.3255, 0.9809], ["O", 0.2223, 0.1316, 0.5276], ["O", 0.8962, 0.0923, 0.9638], ["O", 0.1666, 0.6429, 0.524], ["O", 0.2479, 0.1943, 0.2382], ["Al", 0.0936, 0.6561, 0.8622], ["Al", 0.322, 0.1424, 0.1166], ["O", 0.0375, 0.5529, 0.3354], ["O", 0.8708, 0.8902, 0.039], ["Al", 0.408, 0.6156, 0.9979], ["O", 0.5524, 0.437, 0.5244], ["Al", 0.0973, 0.6835, 0.3933], ["O", 0.7264, 0.7044, 0.8199], ["Al", 0.8793, 0.5481, 0.3161], ["Al", 0.849, 0.9596, 0.9002], ["Al", 0.7326, 0.1776, 0.6659], ["Al", 0.0994, 0.1977, 0.2754], ["O", 0.9777, 0.34, 0.6072], ["O", 0.5159, 0.8588, 0.7317], ["O", 0.4949, 0.4555, 0.7652], ["O", 0.7971, 0.1595, 0.3092], ["O", 0.4405, 0.0382, 0.3871], ["Al", 0.6614, 0.6561, 0.9537], ["Y", 0.2589, 0.9138, 0.9821], ["O", 0.8626, 0.5422, 0.1661], ["Al", 0.492, 0.3409, 0.419], ["Al", 0.1324, 0.4398, 0.2802], ["O", 0.5879, 0.2408, 0.355]]}, "structure_after_r2scan": {"lattice_angstrom": [[11.457, 0.16, 0.193], [0.16, 11.29, 0.041], [0.193, 0.041, 11.261]], "sites_fractional": [["Al", 0.7951, 0.6622, 0.5241], ["O", 0.457, 0.2161, 0.0596], ["Al", 0.8621, 0.8526, 0.3461], ["O", 0.6324, 0.0304, 0.1207], ["O", 0.6137, 0.6174, 0.2984], ["O", 0.3089, 0.8318, 0.6202], ["O", 0.8147, 0.4217, 0.3864], ["Al", 0.017, 0.2825, 0.0774], ["O", 0.242, 0.4034, 0.6429], ["Al", 0.6061, 0.7604, 0.2376], ["O", 0.147, 0.8019, 0.8392], ["Y", 0.0646, 0.5034, 0.6442], ["O", 0.0986, 0.1836, 0.7792], ["O", 0.6923, 0.5042, 0.9762], ["Al", 0.9812, 0.196, 0.6903], ["O", 0.8957, 0.8982, 0.7707], ["O", 0.8293, 0.692, 0.3727], ["O", 0.7225, 0.8659, 0.2547], ["O", 0.7135, 0.0347, 0.6806], ["O", 0.6492, 0.6346, 0.5476], ["O", 0.0346, 0.1179, 0.3902], ["O", 0.2058, 0.502, 0.155], ["O", 0.5161, 0.0723, 0.862], ["O", 0.6986, 0.9465, 0.9187], ["O", 0.1754, 0.3784, 0.4099], ["Al", 0.5719, 0.1191, 0.0066], ["Al", 0.7373, 0.3016, 0.3226], ["O", 0.5765, 0.237, 0.6953], ["Al", 0.3172, 0.4681, 0.767], ["Al", 0.5453, 0.5754, 0.4437], ["Al", 0.8449, 0.9517, 0.6171], ["Y", 0.5244, 0.3816, 0.9571], ["Al", 0.8197, 0.2171, 0.9296], ["O", 0.1558, 0.5155, 0.8241], ["O", 0.4321, 0.6569, 0.5067], ["O", 0.3346, 0.4864, 0.9367], ["Al", 0.4494, 0.1696, 0.7548], ["Al", 0.1333, 0.0253, 0.4767], ["O", 0.889, 0.5442, 0.5624], ["O", 0.3431, 0.2704, 0.8143], ["O", 0.7397, 0.3807, 0.6698], ["Al", 0.7873, 0.446, 0.0813], ["Al", 0.3014, 0.6806, 0.5793], ["O", 0.0975, 0.6208, 0.0119], ["Al", 0.1825, 0.8884, 0.7145], ["O", 0.0394, 0.3347, 0.2224], ["O", 0.9312, 0.0827, 0.5944], ["O", 0.5115, 0.665, 0.9039], ["Al", 0.2041, 0.2175, 0.8765], ["O", 0.9754, 0.6479, 0.7704], ["Al", 0.398, 0.9289, 0.6921], ["O", 0.1658, 0.732, 0.2644], ["O", 0.4776, 0.8304, 0.2781], ["O", 0.4291, 0.0697, 0.6336], ["Al", 0.3688, 0.9408, 0.2861], ["Al", 0.377, 0.1164, 0.4952], ["Al", 0.5909, 0.3895, 0.6631], ["Al", 0.095, 0.8803, 0.2663], ["Al", 0.8581, 0.7449, 0.7523], ["Al", 0.1862, 0.6591, 0.1312], ["O", 0.6492, 0.7533, 0.0794], ["O", 0.6686, 0.2308, 0.9562], ["Al", 0.62, 0.9697, 0.7902], ["Al", 0.564, 0.4944, 0.2178], ["Al", 0.2403, 0.3064, 0.523], ["O", 0.2129, 0.9509, 0.3479], ["O", 0.4869, 0.5216, 0.093], ["O", 0.8087, 0.9706, 0.4514], ["O", 0.8269, 0.7894, 0.6043], ["O", 0.3914, 0.2691, 0.4969], ["O", 0.9458, 0.9434, 0.2469], ["O", 0.1044, 0.9377, 0.5987], ["O", 0.3607, 0.9918, 0.1382], ["O", 0.0322, 0.1378, 0.1346], ["O", 0.3369, 0.6172, 0.717], ["O", 0.2456, 0.1155, 0.9844], ["O", 0.1094, 0.9083, 0.1041], ["O", 0.0114, 0.8175, 0.4007], ["Y", 0.6411, 0.0485, 0.3168], ["Al", 0.9719, 0.9971, 0.1011], ["O", 0.7873, 0.2318, 0.5151], ["Al", 0.7173, 0.8958, 0.0837], ["Al", 0.8436, 0.3901, 0.5478], ["Al", 0.1806, 0.4773, 0.9875], ["O", 0.4666, 0.4632, 0.3324], ["O", 0.88, 0.3273, 0.02], ["Y", 0.5287, 0.6666, 0.7054], ["Al", 0.8802, 0.1177, 0.4376], ["O", 0.3061, 0.7211, 0.0532], ["O", 0.2879, 0.9698, 0.7948], ["O", 0.6826, 0.3882, 0.1915], ["O", 0.8445, 0.2055, 0.7765], ["O", 0.1323, 0.3296, 0.9802], ["O", 0.2247, 0.1424, 0.5188], ["O", 0.8998, 0.0873, 0.97], ["O", 0.1632, 0.6448, 0.5286], ["O", 0.248, 0.1973, 0.2344], ["Al", 0.093, 0.6619, 0.862], ["Al", 0.3258, 0.1446, 0.1116], ["O", 0.0306, 0.5564, 0.3382], ["O", 0.8699, 0.8853, 0.0412], ["Al", 0.4039, 0.6136, 0.0001], ["O", 0.5605, 0.4322, 0.5206], ["Al", 0.0911, 0.6843, 0.3992], ["O", 0.7273, 0.7043, 0.8207], ["Al", 0.8779, 0.5507, 0.3097], ["Al", 0.8519, 0.9583, 0.904], ["Al", 0.7326, 0.2014, 0.6664], ["Al", 0.1005, 0.1897, 0.2655], ["O", 0.9809, 0.3316, 0.6074], ["O", 0.5308, 0.8642, 0.729], ["O", 0.4965, 0.4573, 0.7668], ["O", 0.8069, 0.1623, 0.3], ["O", 0.4442, 0.0393, 0.38], ["Al", 0.657, 0.657, 0.9517], ["Y", 0.2604, 0.9154, 0.9859], ["O", 0.8649, 0.5417, 0.1598], ["Al", 0.4965, 0.3409, 0.4178], ["Al", 0.1291, 0.4415, 0.2814], ["O", 0.5979, 0.241, 0.3584]]}, "run_times": ["r²SCAN and HSE06 on the channel's crystal in our DFT code (8 atoms): 40 s on 16 vCPUs (AMD EPYC).", "melt and quench of the insulator on the channel with PET-MAD, 10 runs (244 atoms): 1,298 to 1,813 s each on 16 vCPUs (AMD EPYC).", "r²SCAN relaxation of the stack in our DFT code, 10 runs (244 atoms): 127 to 325 s each on 16 vCPUs (AMD EPYC, Intel Xeon).", "melt, quench and vibrations of the glass with PET-MAD, on its energy's gradient, 6 runs (120 atoms): 4,502 to 6,477 s each on 4 vCPUs (AMD EPYC).", "r²SCAN relaxation of the glass in our DFT code, 6 runs (120 atoms): 83 to 500 s each on 16 vCPUs (AMD EPYC, Intel Xeon).", "levels of the glass in our DFT code, once with HSE06 and twice with dielectric-dependent PBE0, 6 runs (120 atoms): 126 to 377 s each on 16 vCPUs (AMD EPYC, Intel Xeon)."]}